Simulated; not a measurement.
{"material": "amorphous Ga₀.₆Sr₀.₄O₁.₃ on 4H-SiC", "family": "amorphous insulators on GaN and silicon carbide", "design": {"channel": "4H-SiC", "host": "Ga", "guest": "Sr", "share": 0.4, "nitrogen": 0}, "what": "one periodic stack of amorphous Ga₀.₆Sr₀.₄O₁.₃ and 4H-SiC(0001), with two interfaces", "formula": "Ga28Sr19C120H24O73Si120", "method": "Quenched from the melt with the learned potential PET-MAD, and partly relaxed in r²SCAN with the channel's inner planes held. The barriers use this stack's line-up, HSE06 edges for the channel, and dielectric-dependent PBE0 edges for the vibrating glass. The channel is two mirrored halves, whose backs are capped with hydrogen and face each other across a gap.", "check_against_measurements": {"summary": "Barriers for holes were compared with 18 photoemission values from three groups, mostly of simple oxides on GaN. A change of insulator within one group's values was 0.63 eV off, against 1.03 eV for predicting no change, but among the metal oxides alone it was hardly better than predicting no change. Barriers for electrons failed the same check (1.6 eV off, no better than no change), and oxynitrides, the interface's own dipole and the other properties are unchecked.", "properties": {"barrier for holes": {"bar": "missed, with an error in a change of 0.63 eV, where 0.5 was allowed and predicting no change gives 1.03", "least_change_taken_as_resolved": "0.65 eV"}}, "failed": {"barrier for electrons": "an error in a change of 1.63 eV, against a bar of 0.50 and 1.60 for predicting no change"}}, "known_limit": "Against 12 measured cases on GaN and SiC, ten of this method's conduction edges were within about 0.8 eV, as often high as low. MgO's was about 3 eV too low, and that of an oxide of Al and Ti 1.5 eV too high. So a change in the barrier for electrons between insulators was no better than predicting none.", "caveats": ["By our own rule, a cell is partly crystallised if its cations' strongest Bragg peak is over half a perfect crystal's. Glassy ones have 0.15 to 0.4 of it, and some lie between.", "The hybrid's gaps of these glasses can miss those of real films by about 2 eV either way. Silica's is 9.9 eV against a measured 8.9 (Afanas'ev and Stesmans, 2000), and MgO's barriers on GaN are 2.3 eV for holes and 0.1 for electrons, against a measured 1.2 and 2.8 (Supardan and colleagues, 2019)."], "quench_ps": 13.8, "partly_crystallised": false, "strongest_bragg_peak_of_the_cations": 0.17, "barriers_ev": {"electrons": -0.582, "holes": 2.456}, "r2scan_gap_at_one_k_point_ev": 1.704, "largest_force_left_ev_angstrom": 0.511, "structure_from_learned_potential": {"lattice_angstrom": [[9.228, 5.328, 0.0], [-9.228, 5.328, 0.0], [0.0, 0.0, 48.736]], "sites_fractional": [["Si", 0.0005, 0.5033, 0.5619], ["Si", 0.1674, 0.8333, 0.5613], ["Si", 0.9996, 0.0015, 0.5634], ["Si", 0.173, 0.3399, 0.5644], ["Si", 0.3363, 0.6683, 0.5626], ["Si", 0.3343, 0.1686, 0.5621], ["Si", 0.5012, 0.5018, 0.5588], ["Si", 0.6688, 0.835, 0.5636], ["Si", 0.5021, 0.001, 0.5623], ["Si", 0.6654, 0.3345, 0.5614], ["Si", 0.8294, 0.6663, 0.5619], ["Si", 0.834, 0.1729, 0.5642], ["C", 0.1685, 0.6671, 0.5492], ["C", 0.3349, 0.0016, 0.5489], ["C", 0.1666, 0.1693, 0.5507], ["C", 0.3337, 0.5019, 0.5487], ["C", 0.5025, 0.8349, 0.5499], ["C", 0.5003, 0.3334, 0.5484], ["C", 0.6679, 0.6702, 0.5483], ["C", 0.8341, 0.0045, 0.5506], ["C", 0.6677, 0.1688, 0.5497], ["C", 0.8325, 0.5016, 0.5491], ["C", 0.9984, 0.8336, 0.55], ["C", 0.0032, 0.3359, 0.5506], ["Si", 0.1671, 0.6665, 0.5106], ["Si", 0.3337, 0.0003, 0.5105], ["Si", 0.1661, 0.1672, 0.5113], ["Si", 0.3325, 0.5001, 0.5104], ["Si", 0.5006, 0.8335, 0.511], ["Si", 0.5, 0.3327, 0.5101], ["Si", 0.6672, 0.668, 0.5102], ["Si", 0.8334, 0.0012, 0.5114], ["Si", 0.667, 0.1668, 0.5108], ["Si", 0.8331, 0.5004, 0.5105], ["Si", 0.9994, 0.8334, 0.5109], ["Si", 0.0008, 0.3333, 0.5114], ["C", 0.1667, 0.5, 0.4978], ["C", 0.3333, 0.8333, 0.4978], ["C", 0.1667, 1.0, 0.4978], ["C", 0.3333, 0.3333, 0.4978], ["C", 0.5, 0.6667, 0.4978], ["C", 0.5, 0.1667, 0.4978], ["C", 0.6667, 0.5, 0.4978], ["C", 0.8333, 0.8333, 0.4978], ["C", 0.6667, 1.0, 0.4978], ["C", 0.8333, 0.3333, 0.4978], ["C", 0.0, 0.6667, 0.4978], ["C", 0.0, 0.1667, 0.4978], ["Si", 0.1667, 0.5, 0.459], ["Si", 0.3333, 0.8333, 0.459], ["Si", 0.1667, 1.0, 0.459], ["Si", 0.3333, 0.3333, 0.459], ["Si", 0.5, 0.6667, 0.459], ["Si", 0.5, 0.1667, 0.459], ["Si", 0.6667, 0.5, 0.459], ["Si", 0.8333, 0.8333, 0.459], ["Si", 0.6667, 1.0, 0.459], ["Si", 0.8333, 0.3333, 0.459], ["Si", 0.0, 0.6667, 0.459], ["Si", 0.0, 0.1667, 0.459], ["C", 0.1667, 0.6667, 0.446], ["C", 0.3333, 0.0, 0.446], ["C", 0.1667, 0.1667, 0.446], ["C", 0.3333, 0.5, 0.446], ["C", 0.5, 0.8333, 0.446], ["C", 0.5, 0.3333, 0.446], ["C", 0.6667, 0.6667, 0.446], ["C", 0.8333, 0.0, 0.446], ["C", 0.6667, 0.1667, 0.446], ["C", 0.8333, 0.5, 0.446], ["C", 0.0, 0.8333, 0.446], ["C", 0.0, 0.3333, 0.446], ["Si", 0.1667, 0.6667, 0.4073], ["Si", 0.3333, 0.0, 0.4073], ["Si", 0.1667, 0.1667, 0.4073], ["Si", 0.3333, 0.5, 0.4073], ["Si", 0.5, 0.8333, 0.4073], ["Si", 0.5, 0.3333, 0.4073], ["Si", 0.6667, 0.6667, 0.4073], ["Si", 0.8333, 0.0, 0.4073], ["Si", 0.6667, 0.1667, 0.4073], ["Si", 0.8333, 0.5, 0.4073], ["Si", 0.0, 0.8333, 0.4073], ["Si", 0.0, 0.3333, 0.4073], ["C", 1.0, 0.5, 0.3945], ["C", 0.1667, 0.8333, 0.3945], ["C", 0.0, 0.0, 0.3945], ["C", 0.1667, 0.3333, 0.3945], ["C", 0.3333, 0.6667, 0.3945], ["C", 0.3333, 0.1667, 0.3945], ["C", 0.5, 0.5, 0.3945], ["C", 0.6667, 0.8333, 0.3945], ["C", 0.5, 1.0, 0.3945], ["C", 0.6667, 0.3333, 0.3945], ["C", 0.8333, 0.6667, 0.3945], ["C", 0.8333, 0.1667, 0.3945], ["Si", 1.0, 0.5, 0.3556], ["Si", 0.1667, 0.8333, 0.3556], ["Si", 0.0, 0.0, 0.3556], ["Si", 0.1667, 0.3333, 0.3556], ["Si", 0.3333, 0.6667, 0.3556], ["Si", 0.3333, 0.1667, 0.3556], ["Si", 0.5, 0.5, 0.3556], ["Si", 0.6667, 0.8333, 0.3556], ["Si", 0.5, 1.0, 0.3556], ["Si", 0.6667, 0.3333, 0.3556], ["Si", 0.8333, 0.6667, 0.3556], ["Si", 0.8333, 0.1667, 0.3556], ["C", 0.1667, 0.6667, 0.3427], ["C", 0.3333, 0.0, 0.3427], ["C", 0.1667, 0.1667, 0.3427], ["C", 0.3333, 0.5, 0.3427], ["C", 0.5, 0.8333, 0.3427], ["C", 0.5, 0.3333, 0.3427], ["C", 0.6667, 0.6667, 0.3427], ["C", 0.8333, 0.0, 0.3427], ["C", 0.6667, 0.1667, 0.3427], ["C", 0.8333, 0.5, 0.3427], ["C", 0.0, 0.8333, 0.3427], ["C", 0.0, 0.3333, 0.3427], ["H", 0.1667, 0.6667, 0.3207], ["H", 0.3333, 0.0, 0.3207], ["H", 0.1667, 0.1667, 0.3207], ["H", 0.3333, 0.5, 0.3207], ["H", 0.5, 0.8333, 0.3207], ["H", 0.5, 0.3333, 0.3207], ["H", 0.6667, 0.6667, 0.3207], ["H", 0.8333, 0.0, 0.3207], ["H", 0.6667, 0.1667, 0.3207], ["H", 0.8333, 0.5, 0.3207], ["H", 0.0, 0.8333, 0.3207], ["H", 0.0, 0.3333, 0.3207], ["Si", 0.9994, 0.5017, 0.9982], ["Si", 0.1732, 0.8391, 0.9984], ["Si", 0.9984, 0.9999, 0.0009], ["Si", 0.165, 0.3326, 0.0006], ["Si", 0.3293, 0.6657, 0.001], ["Si", 0.3337, 0.1677, 0.0014], ["Si", 0.4979, 0.498, 0.0003], ["Si", 0.6654, 0.8346, 0.9988], ["Si", 0.5027, 0.0089, 0.9983], ["Si", 0.6676, 0.3359, 0.9987], ["Si", 0.8352, 0.6684, 0.9983], ["Si", 0.832, 0.1696, 0.0017], ["C", 0.1649, 0.6683, 0.0127], ["C", 0.3357, 0.003, 0.0132], ["C", 0.1643, 0.1667, 0.0132], ["C", 0.3313, 0.4987, 0.0132], ["C", 0.4996, 0.8358, 0.0115], ["C", 0.5006, 0.3347, 0.0131], ["C", 0.666, 0.668, 0.0117], ["C", 0.8314, 0.9993, 0.0128], ["C", 0.6672, 0.1701, 0.0134], ["C", 0.8341, 0.5023, 0.0123], ["C", 0.0021, 0.8356, 0.0121], ["C", 0.0013, 0.336, 0.0127], ["Si", 0.1658, 0.667, 0.0513], ["Si", 0.334, 0.0002, 0.0515], ["Si", 0.1661, 0.1665, 0.052], ["Si", 0.3328, 0.4995, 0.0519], ["Si", 0.5002, 0.8342, 0.051], ["Si", 0.5008, 0.3337, 0.0516], ["Si", 0.6667, 0.6669, 0.0511], ["Si", 0.8325, 0.9992, 0.0518], ["Si", 0.6663, 0.1674, 0.0516], ["Si", 0.8336, 0.5005, 0.051], ["Si", 0.0006, 0.8334, 0.0511], ["Si", 0.0004, 0.3345, 0.0516], ["C", 0.1667, 0.5, 0.0645], ["C", 0.3333, 0.8333, 0.0645], ["C", 0.1667, 1.0, 0.0645], ["C", 0.3333, 0.3333, 0.0645], ["C", 0.5, 0.6667, 0.0645], ["C", 0.5, 0.1667, 0.0645], ["C", 0.6667, 0.5, 0.0645], ["C", 0.8333, 0.8333, 0.0645], ["C", 0.6667, 1.0, 0.0645], ["C", 0.8333, 0.3333, 0.0645], ["C", 0.0, 0.6667, 0.0645], ["C", 0.0, 0.1667, 0.0645], ["Si", 0.1667, 0.5, 0.1033], ["Si", 0.3333, 0.8333, 0.1033], ["Si", 0.1667, 1.0, 0.1033], ["Si", 0.3333, 0.3333, 0.1033], ["Si", 0.5, 0.6667, 0.1033], ["Si", 0.5, 0.1667, 0.1033], ["Si", 0.6667, 0.5, 0.1033], ["Si", 0.8333, 0.8333, 0.1033], ["Si", 0.6667, 1.0, 0.1033], ["Si", 0.8333, 0.3333, 0.1033], ["Si", 0.0, 0.6667, 0.1033], ["Si", 0.0, 0.1667, 0.1033], ["C", 0.1667, 0.6667, 0.1163], ["C", 0.3333, 0.0, 0.1163], ["C", 0.1667, 0.1667, 0.1163], ["C", 0.3333, 0.5, 0.1163], ["C", 0.5, 0.8333, 0.1163], ["C", 0.5, 0.3333, 0.1163], ["C", 0.6667, 0.6667, 0.1163], ["C", 0.8333, 0.0, 0.1163], ["C", 0.6667, 0.1667, 0.1163], ["C", 0.8333, 0.5, 0.1163], ["C", 0.0, 0.8333, 0.1163], ["C", 0.0, 0.3333, 0.1163], ["Si", 0.1667, 0.6667, 0.155], ["Si", 0.3333, 0.0, 0.155], ["Si", 0.1667, 0.1667, 0.155], ["Si", 0.3333, 0.5, 0.155], ["Si", 0.5, 0.8333, 0.155], ["Si", 0.5, 0.3333, 0.155], ["Si", 0.6667, 0.6667, 0.155], ["Si", 0.8333, 0.0, 0.155], ["Si", 0.6667, 0.1667, 0.155], ["Si", 0.8333, 0.5, 0.155], ["Si", 0.0, 0.8333, 0.155], ["Si", 0.0, 0.3333, 0.155], ["C", 1.0, 0.5, 0.1678], ["C", 0.1667, 0.8333, 0.1678], ["C", 0.0, 0.0, 0.1678], ["C", 0.1667, 0.3333, 0.1678], ["C", 0.3333, 0.6667, 0.1678], ["C", 0.3333, 0.1667, 0.1678], ["C", 0.5, 0.5, 0.1678], ["C", 0.6667, 0.8333, 0.1678], ["C", 0.5, 1.0, 0.1678], ["C", 0.6667, 0.3333, 0.1678], ["C", 0.8333, 0.6667, 0.1678], ["C", 0.8333, 0.1667, 0.1678], ["Si", 1.0, 0.5, 0.2067], ["Si", 0.1667, 0.8333, 0.2067], ["Si", 0.0, 0.0, 0.2067], ["Si", 0.1667, 0.3333, 0.2067], ["Si", 0.3333, 0.6667, 0.2067], ["Si", 0.3333, 0.1667, 0.2067], ["Si", 0.5, 0.5, 0.2067], ["Si", 0.6667, 0.8333, 0.2067], ["Si", 0.5, 1.0, 0.2067], ["Si", 0.6667, 0.3333, 0.2067], ["Si", 0.8333, 0.6667, 0.2067], ["Si", 0.8333, 0.1667, 0.2067], ["C", 0.1667, 0.6667, 0.2196], ["C", 0.3333, 0.0, 0.2196], ["C", 0.1667, 0.1667, 0.2196], ["C", 0.3333, 0.5, 0.2196], ["C", 0.5, 0.8333, 0.2196], ["C", 0.5, 0.3333, 0.2196], ["C", 0.6667, 0.6667, 0.2196], ["C", 0.8333, 0.0, 0.2196], ["C", 0.6667, 0.1667, 0.2196], ["C", 0.8333, 0.5, 0.2196], ["C", 0.0, 0.8333, 0.2196], ["C", 0.0, 0.3333, 0.2196], ["H", 0.1667, 0.6667, 0.2415], ["H", 0.3333, 0.0, 0.2415], ["H", 0.1667, 0.1667, 0.2415], ["H", 0.3333, 0.5, 0.2415], ["H", 0.5, 0.8333, 0.2415], ["H", 0.5, 0.3333, 0.2415], ["H", 0.6667, 0.6667, 0.2415], ["H", 0.8333, 0.0, 0.2415], ["H", 0.6667, 0.1667, 0.2415], ["H", 0.8333, 0.5, 0.2415], ["H", 0.0, 0.8333, 0.2415], ["H", 0.0, 0.3333, 0.2415], ["O", 0.2945, 0.8187, 0.8945], ["O", 0.5205, 0.5053, 0.6406], ["O", 0.2188, 0.4261, 0.7674], ["Sr", 0.3668, 0.986, 0.8149], ["Ga", 0.7309, 0.0352, 0.8893], ["Sr", 0.0229, 0.6849, 0.9368], ["O", 0.4172, 0.0423, 0.7656], ["O", 0.0094, 0.3231, 0.8163], ["Ga", 0.3897, 0.5699, 0.7839], ["O", 0.9914, 0.5082, 0.5952], ["O", 0.1185, 0.1297, 0.7958], ["O", 0.0091, 0.5912, 0.6817], ["Ga", 0.6785, 0.1119, 0.7021], ["Ga", 0.1689, 0.1568, 0.9487], ["O", 0.791, 0.0939, 0.8537], ["O", 0.32, 0.6481, 0.9675], ["O", 0.4976, 0.9996, 0.5961], ["Ga", 0.7745, 0.5346, 0.8818], ["Sr", 0.9572, 0.8424, 0.8004], ["O", 0.8712, 0.106, 0.9162], ["O", 0.6696, 0.8392, 0.8914], ["Sr", 0.1404, 0.9348, 0.8862], ["O", 0.2643, 0.801, 0.7259], ["O", 0.6772, 0.8484, 0.9637], ["Ga", 0.9263, 0.3884, 0.6811], ["O", 0.7405, 0.303, 0.6944], ["O", 0.9972, 0.4943, 0.965], ["Ga", 0.6643, 0.9741, 0.826], ["Ga", 0.3486, 0.9728, 0.7035], ["Ga", 0.967, 0.135, 0.7088], ["O", 0.5014, 0.4962, 0.5922], ["O", 0.991, 0.9933, 0.5972], ["O", 0.5051, 0.5145, 0.7635], ["Sr", 0.4798, 0.2068, 0.931], ["O", 0.1737, 0.3274, 0.9649], ["O", 0.8352, 0.1681, 0.9683], ["Ga", 0.6447, 0.4902, 0.6157], ["Ga", 0.7685, 0.8432, 0.6842], ["Ga", 0.4353, 0.9745, 0.875], ["O", 0.8312, 0.1936, 0.5977], ["O", 0.4886, 0.8911, 0.8456], ["O", 0.5057, 0.9848, 0.6866], ["Ga", 0.0976, 0.2851, 0.7901], ["Sr", 0.6186, 0.4199, 0.7103], ["Ga", 0.6798, 0.5233, 0.7731], ["O", 0.7055, 0.8347, 0.812], ["O", 0.1877, 0.8469, 0.9656], ["O", 0.34, 0.165, 0.5955], ["O", 0.65, 0.3414, 0.7619], ["Sr", 0.6585, 0.6333, 0.9319], ["O", 0.669, 0.3446, 0.5956], ["O", 0.1458, 0.1787, 0.7226], ["O", 0.6642, 0.6217, 0.8614], ["Sr", 0.0416, 0.17, 0.8485], ["Sr", 0.5581, 0.9002, 0.6397], ["O", 0.6915, 0.0791, 0.7398], ["O", 0.5685, 0.7361, 0.6925], ["Ga", 0.3047, 0.8347, 0.7622], ["O", 0.7849, 0.6687, 0.6887], ["O", 0.6638, 0.3334, 0.9659], ["O", 0.3064, 0.9416, 0.6434], ["O", 0.877, 0.9311, 0.7162], ["Sr", 0.0031, 0.1737, 0.6325], ["Sr", 0.4388, 0.8368, 0.935], ["O", 0.3214, 0.1692, 0.9681], ["Ga", 0.8854, 0.6349, 0.6625], ["Sr", 0.2491, 0.539, 0.7204], ["Sr", 0.8241, 0.3187, 0.9335], ["Ga", 0.6181, 0.1497, 0.7658], ["O", 0.1668, 0.9294, 0.6923], ["O", 0.6786, 0.832, 0.5969], ["O", 0.6762, 0.4296, 0.9111], ["O", 0.1785, 0.1446, 0.66], ["O", 0.3422, 0.661, 0.5961], ["Ga", 0.1516, 0.9589, 0.6564], ["Sr", 0.421, 0.6621, 0.8712], ["O", 0.8841, 0.4814, 0.8643], ["Sr", 0.1548, 0.6565, 0.6315], ["O", 0.351, 0.0668, 0.8587], ["O", 0.8399, 0.6768, 0.9653], ["O", 0.0295, 0.3361, 0.7042], ["Ga", 0.8326, 0.0184, 0.95], ["O", 0.778, 0.4799, 0.6393], ["O", 0.8112, 0.6956, 0.7579], ["O", 0.9527, 0.362, 0.6446], ["O", 0.4118, 0.7387, 0.7685], ["O", 0.5085, 0.0244, 0.9655], ["O", 0.1616, 0.8164, 0.7856], ["O", 0.9608, 0.9196, 0.8519], ["O", 0.996, 0.0157, 0.9655], ["Ga", 0.2712, 0.2156, 0.6934], ["O", 0.4285, 0.563, 0.8207], ["O", 0.8071, 0.6603, 0.5961], ["O", 0.8117, 0.0769, 0.6834], ["O", 0.1956, 0.3573, 0.5984], ["O", 0.5862, 0.0709, 0.9004], ["Ga", 0.3283, 0.4997, 0.9498], ["O", 0.9876, 0.8013, 0.6407], ["Sr", 0.3227, 0.219, 0.7576], ["Ga", 0.3354, 0.0045, 0.6086], ["Ga", 0.8453, 0.8316, 0.6159], ["Sr", 0.9977, 0.7679, 0.7235], ["O", 0.648, 0.1069, 0.8025], ["Ga", 0.4691, 0.5716, 0.6711], ["Sr", 0.8132, 0.3629, 0.8234], ["O", 0.3951, 0.5741, 0.9167], ["O", 0.2119, 0.1413, 0.9144], ["Sr", 0.6606, 0.8199, 0.7465], ["O", 0.4825, 0.4923, 0.9666], ["O", 0.3435, 0.6003, 0.6483], ["O", 0.7871, 0.8868, 0.6469], ["Ga", 0.8065, 0.8077, 0.8738], ["Ga", 0.8397, 0.3644, 0.616], ["O", 0.4031, 0.1722, 0.7108], ["Ga", 0.626, 0.6386, 0.8245], ["Ga", 0.367, 0.5164, 0.6153], ["O", 0.1784, 0.8364, 0.5944], ["O", 0.727, 0.5561, 0.8098], ["O", 0.3846, 0.4216, 0.6962], ["O", 0.8825, 0.7295, 0.8988]]}, "structure_after_r2scan": {"lattice_angstrom": [[9.228, 5.328, 0.0], [-9.228, 5.328, 0.0], [0.0, 0.0, 48.736]], "sites_fractional": [["Si", 0.0004, 0.5015, 0.5617], ["Si", 0.1666, 0.8319, 0.5613], ["Si", 0.9982, 0.9982, 0.5633], ["Si", 0.1684, 0.3352, 0.5633], ["Si", 0.3342, 0.6684, 0.5617], ["Si", 0.333, 0.1666, 0.5624], ["Si", 0.5011, 0.5005, 0.5608], ["Si", 0.6682, 0.8336, 0.5634], ["Si", 0.5018, 0.9996, 0.5621], ["Si", 0.6654, 0.3324, 0.562], ["Si", 0.8284, 0.6629, 0.5621], ["Si", 0.8331, 0.1702, 0.564], ["C", 0.167, 0.6662, 0.5489], ["C", 0.3342, 0.0005, 0.549], ["C", 0.1653, 0.1664, 0.5506], ["C", 0.3338, 0.5003, 0.5494], ["C", 0.5019, 0.8337, 0.5497], ["C", 0.4998, 0.3332, 0.5494], ["C", 0.6661, 0.6671, 0.549], ["C", 0.8336, 0.0026, 0.5505], ["C", 0.667, 0.1673, 0.5498], ["C", 0.8319, 0.4992, 0.5493], ["C", 0.9973, 0.831, 0.5501], ["C", 0.0012, 0.3339, 0.5501], ["Si", 0.1667, 0.6664, 0.5104], ["Si", 0.3337, 0.0002, 0.5106], ["Si", 0.1659, 0.1664, 0.5112], ["Si", 0.3331, 0.4999, 0.5106], ["Si", 0.5006, 0.8335, 0.5108], ["Si", 0.5, 0.333, 0.5106], ["Si", 0.6666, 0.667, 0.5105], ["Si", 0.8333, 0.0009, 0.5113], ["Si", 0.6669, 0.1667, 0.5109], ["Si", 0.8329, 0.5, 0.5106], ["Si", 0.999, 0.8327, 0.5109], ["Si", 0.0002, 0.3329, 0.5111], ["C", 0.1667, 0.5, 0.4978], ["C", 0.3333, 0.8333, 0.4978], ["C", 0.1667, 1.0, 0.4978], ["C", 0.3333, 0.3333, 0.4978], ["C", 0.5, 0.6667, 0.4978], ["C", 0.5, 0.1667, 0.4978], ["C", 0.6667, 0.5, 0.4978], ["C", 0.8333, 0.8333, 0.4978], ["C", 0.6667, 1.0, 0.4978], ["C", 0.8333, 0.3333, 0.4978], ["C", 0.0, 0.6667, 0.4978], ["C", 0.0, 0.1667, 0.4978], ["Si", 0.1667, 0.5, 0.459], ["Si", 0.3333, 0.8333, 0.459], ["Si", 0.1667, 1.0, 0.459], ["Si", 0.3333, 0.3333, 0.459], ["Si", 0.5, 0.6667, 0.459], ["Si", 0.5, 0.1667, 0.459], ["Si", 0.6667, 0.5, 0.459], ["Si", 0.8333, 0.8333, 0.459], ["Si", 0.6667, 1.0, 0.459], ["Si", 0.8333, 0.3333, 0.459], ["Si", 0.0, 0.6667, 0.459], ["Si", 0.0, 0.1667, 0.459], ["C", 0.1667, 0.6667, 0.446], ["C", 0.3333, 0.0, 0.446], ["C", 0.1667, 0.1667, 0.446], ["C", 0.3333, 0.5, 0.446], ["C", 0.5, 0.8333, 0.446], ["C", 0.5, 0.3333, 0.446], ["C", 0.6667, 0.6667, 0.446], ["C", 0.8333, 0.0, 0.446], ["C", 0.6667, 0.1667, 0.446], ["C", 0.8333, 0.5, 0.446], ["C", 0.0, 0.8333, 0.446], ["C", 0.0, 0.3333, 0.446], ["Si", 0.1667, 0.6667, 0.4073], ["Si", 0.3333, 0.0, 0.4073], ["Si", 0.1667, 0.1667, 0.4073], ["Si", 0.3333, 0.5, 0.4073], ["Si", 0.5, 0.8333, 0.4073], ["Si", 0.5, 0.3333, 0.4073], ["Si", 0.6667, 0.6667, 0.4073], ["Si", 0.8333, 0.0, 0.4073], ["Si", 0.6667, 0.1667, 0.4073], ["Si", 0.8333, 0.5, 0.4073], ["Si", 0.0, 0.8333, 0.4073], ["Si", 0.0, 0.3333, 0.4073], ["C", 1.0, 0.5, 0.3945], ["C", 0.1667, 0.8333, 0.3945], ["C", 0.0, 0.0, 0.3945], ["C", 0.1667, 0.3333, 0.3945], ["C", 0.3333, 0.6667, 0.3945], ["C", 0.3333, 0.1667, 0.3945], ["C", 0.5, 0.5, 0.3945], ["C", 0.6667, 0.8333, 0.3945], ["C", 0.5, 1.0, 0.3945], ["C", 0.6667, 0.3333, 0.3945], ["C", 0.8333, 0.6667, 0.3945], ["C", 0.8333, 0.1667, 0.3945], ["Si", 1.0, 0.5, 0.3556], ["Si", 0.1667, 0.8333, 0.3556], ["Si", 0.0, 0.0, 0.3556], ["Si", 0.1667, 0.3333, 0.3556], ["Si", 0.3333, 0.6667, 0.3556], ["Si", 0.3333, 0.1667, 0.3556], ["Si", 0.5, 0.5, 0.3556], ["Si", 0.6667, 0.8333, 0.3556], ["Si", 0.5, 1.0, 0.3556], ["Si", 0.6667, 0.3333, 0.3556], ["Si", 0.8333, 0.6667, 0.3556], ["Si", 0.8333, 0.1667, 0.3556], ["C", 0.1667, 0.6667, 0.3427], ["C", 0.3333, 0.0, 0.3427], ["C", 0.1667, 0.1667, 0.3427], ["C", 0.3333, 0.5, 0.3427], ["C", 0.5, 0.8333, 0.3427], ["C", 0.5, 0.3333, 0.3427], ["C", 0.6667, 0.6667, 0.3427], ["C", 0.8333, 0.0, 0.3427], ["C", 0.6667, 0.1667, 0.3427], ["C", 0.8333, 0.5, 0.3427], ["C", 0.0, 0.8333, 0.3427], ["C", 0.0, 0.3333, 0.3427], ["H", 0.1667, 0.6667, 0.3207], ["H", 0.3333, 0.0, 0.3207], ["H", 0.1667, 0.1667, 0.3207], ["H", 0.3333, 0.5, 0.3207], ["H", 0.5, 0.8333, 0.3207], ["H", 0.5, 0.3333, 0.3207], ["H", 0.6667, 0.6667, 0.3207], ["H", 0.8333, 0.0, 0.3207], ["H", 0.6667, 0.1667, 0.3207], ["H", 0.8333, 0.5, 0.3207], ["H", 0.0, 0.8333, 0.3207], ["H", 0.0, 0.3333, 0.3207], ["Si", 0.9971, 0.4979, 0.9987], ["Si", 0.171, 0.8374, 0.9986], ["Si", 0.9976, 0.9979, 0.0012], ["Si", 0.1636, 0.3306, 0.0008], ["Si", 0.3276, 0.6636, 0.0009], ["Si", 0.3319, 0.1659, 0.001], ["Si", 0.4966, 0.4967, 0.0005], ["Si", 0.6642, 0.8322, 0.999], ["Si", 0.5005, 0.0056, 0.9983], ["Si", 0.666, 0.3332, 0.9987], ["Si", 0.8334, 0.666, 0.9987], ["Si", 0.8306, 0.167, 0.0014], ["C", 0.1635, 0.6663, 0.0125], ["C", 0.3344, 0.0017, 0.013], ["C", 0.1636, 0.1651, 0.0131], ["C", 0.33, 0.4973, 0.0132], ["C", 0.4981, 0.8335, 0.0113], ["C", 0.499, 0.3327, 0.0128], ["C", 0.6649, 0.6662, 0.0117], ["C", 0.8305, 0.9977, 0.0127], ["C", 0.666, 0.1676, 0.0131], ["C", 0.8323, 0.4998, 0.0123], ["C", 0.0004, 0.8335, 0.0121], ["C", 0.9995, 0.3328, 0.0127], ["Si", 0.1655, 0.6667, 0.0512], ["Si", 0.3338, 0.0001, 0.0514], ["Si", 0.166, 0.1663, 0.052], ["Si", 0.3324, 0.4992, 0.0519], ["Si", 0.4998, 0.8337, 0.051], ["Si", 0.5004, 0.3331, 0.0515], ["Si", 0.6664, 0.6666, 0.0511], ["Si", 0.8323, 0.9989, 0.0517], ["Si", 0.6661, 0.167, 0.0515], ["Si", 0.8332, 0.5, 0.051], ["Si", 0.0003, 0.833, 0.0512], ["Si", 0.0001, 0.3338, 0.0516], ["C", 0.1667, 0.5, 0.0645], ["C", 0.3333, 0.8333, 0.0645], ["C", 0.1667, 1.0, 0.0645], ["C", 0.3333, 0.3333, 0.0645], ["C", 0.5, 0.6667, 0.0645], ["C", 0.5, 0.1667, 0.0645], ["C", 0.6667, 0.5, 0.0645], ["C", 0.8333, 0.8333, 0.0645], ["C", 0.6667, 1.0, 0.0645], ["C", 0.8333, 0.3333, 0.0645], ["C", 0.0, 0.6667, 0.0645], ["C", 0.0, 0.1667, 0.0645], ["Si", 0.1667, 0.5, 0.1033], ["Si", 0.3333, 0.8333, 0.1033], ["Si", 0.1667, 1.0, 0.1033], ["Si", 0.3333, 0.3333, 0.1033], ["Si", 0.5, 0.6667, 0.1033], ["Si", 0.5, 0.1667, 0.1033], ["Si", 0.6667, 0.5, 0.1033], ["Si", 0.8333, 0.8333, 0.1033], ["Si", 0.6667, 1.0, 0.1033], ["Si", 0.8333, 0.3333, 0.1033], ["Si", 0.0, 0.6667, 0.1033], ["Si", 0.0, 0.1667, 0.1033], ["C", 0.1667, 0.6667, 0.1163], ["C", 0.3333, 0.0, 0.1163], ["C", 0.1667, 0.1667, 0.1163], ["C", 0.3333, 0.5, 0.1163], ["C", 0.5, 0.8333, 0.1163], ["C", 0.5, 0.3333, 0.1163], ["C", 0.6667, 0.6667, 0.1163], ["C", 0.8333, 0.0, 0.1163], ["C", 0.6667, 0.1667, 0.1163], ["C", 0.8333, 0.5, 0.1163], ["C", 0.0, 0.8333, 0.1163], ["C", 0.0, 0.3333, 0.1163], ["Si", 0.1667, 0.6667, 0.155], ["Si", 0.3333, 0.0, 0.155], ["Si", 0.1667, 0.1667, 0.155], ["Si", 0.3333, 0.5, 0.155], ["Si", 0.5, 0.8333, 0.155], ["Si", 0.5, 0.3333, 0.155], ["Si", 0.6667, 0.6667, 0.155], ["Si", 0.8333, 0.0, 0.155], ["Si", 0.6667, 0.1667, 0.155], ["Si", 0.8333, 0.5, 0.155], ["Si", 0.0, 0.8333, 0.155], ["Si", 0.0, 0.3333, 0.155], ["C", 1.0, 0.5, 0.1678], ["C", 0.1667, 0.8333, 0.1678], ["C", 0.0, 0.0, 0.1678], ["C", 0.1667, 0.3333, 0.1678], ["C", 0.3333, 0.6667, 0.1678], ["C", 0.3333, 0.1667, 0.1678], ["C", 0.5, 0.5, 0.1678], ["C", 0.6667, 0.8333, 0.1678], ["C", 0.5, 1.0, 0.1678], ["C", 0.6667, 0.3333, 0.1678], ["C", 0.8333, 0.6667, 0.1678], ["C", 0.8333, 0.1667, 0.1678], ["Si", 1.0, 0.5, 0.2067], ["Si", 0.1667, 0.8333, 0.2067], ["Si", 0.0, 0.0, 0.2067], ["Si", 0.1667, 0.3333, 0.2067], ["Si", 0.3333, 0.6667, 0.2067], ["Si", 0.3333, 0.1667, 0.2067], ["Si", 0.5, 0.5, 0.2067], ["Si", 0.6667, 0.8333, 0.2067], ["Si", 0.5, 1.0, 0.2067], ["Si", 0.6667, 0.3333, 0.2067], ["Si", 0.8333, 0.6667, 0.2067], ["Si", 0.8333, 0.1667, 0.2067], ["C", 0.1667, 0.6667, 0.2196], ["C", 0.3333, 0.0, 0.2196], ["C", 0.1667, 0.1667, 0.2196], ["C", 0.3333, 0.5, 0.2196], ["C", 0.5, 0.8333, 0.2196], ["C", 0.5, 0.3333, 0.2196], ["C", 0.6667, 0.6667, 0.2196], ["C", 0.8333, 0.0, 0.2196], ["C", 0.6667, 0.1667, 0.2196], ["C", 0.8333, 0.5, 0.2196], ["C", 0.0, 0.8333, 0.2196], ["C", 0.0, 0.3333, 0.2196], ["H", 0.1667, 0.6667, 0.2415], ["H", 0.3333, 0.0, 0.2415], ["H", 0.1667, 0.1667, 0.2415], ["H", 0.3333, 0.5, 0.2415], ["H", 0.5, 0.8333, 0.2415], ["H", 0.5, 0.3333, 0.2415], ["H", 0.6667, 0.6667, 0.2415], ["H", 0.8333, 0.0, 0.2415], ["H", 0.6667, 0.1667, 0.2415], ["H", 0.8333, 0.5, 0.2415], ["H", 0.0, 0.8333, 0.2415], ["H", 0.0, 0.3333, 0.2415], ["O", 0.3028, 0.8038, 0.8935], ["O", 0.5457, 0.4687, 0.6493], ["O", 0.2315, 0.3986, 0.7727], ["Sr", 0.3699, 0.0283, 0.8153], ["Ga", 0.7268, 0.0199, 0.8895], ["Sr", 0.0205, 0.6753, 0.9385], ["O", 0.4349, 0.0334, 0.7666], ["O", 0.0596, 0.3026, 0.826], ["Ga", 0.4017, 0.5578, 0.7858], ["O", 0.9961, 0.505, 0.5951], ["O", 0.1822, 0.1168, 0.7979], ["O", 0.0164, 0.5792, 0.6821], ["Ga", 0.6836, 0.0936, 0.7025], ["Ga", 0.1649, 0.1541, 0.9483], ["O", 0.7972, 0.0903, 0.8549], ["O", 0.3174, 0.645, 0.9672], ["O", 0.498, 0.997, 0.5959], ["Ga", 0.7755, 0.5176, 0.8827], ["Sr", 0.9751, 0.8353, 0.8028], ["O", 0.8724, 0.0927, 0.9154], ["O", 0.6663, 0.8238, 0.8908], ["Sr", 0.1432, 0.9151, 0.8885], ["O", 0.2625, 0.7946, 0.73], ["O", 0.6751, 0.8439, 0.9636], ["Ga", 0.9355, 0.3767, 0.6813], ["O", 0.7477, 0.2839, 0.6938], ["O", 0.993, 0.486, 0.9654], ["Ga", 0.6718, 0.9667, 0.8266], ["Ga", 0.3495, 0.9571, 0.7052], ["Ga", 0.9682, 0.1191, 0.71], ["O", 0.5006, 0.497, 0.5954], ["O", 0.9892, 0.9869, 0.5972], ["O", 0.5261, 0.5165, 0.7652], ["Sr", 0.478, 0.1933, 0.9318], ["O", 0.1709, 0.3239, 0.9648], ["O", 0.8335, 0.1625, 0.9678], ["Ga", 0.647, 0.4797, 0.6179], ["Ga", 0.7697, 0.8285, 0.6845], ["Ga", 0.4395, 0.9661, 0.8747], ["O", 0.8329, 0.1885, 0.5977], ["O", 0.4935, 0.8924, 0.8446], ["O", 0.5064, 0.9661, 0.6886], ["Ga", 0.1457, 0.2636, 0.7993], ["Sr", 0.6146, 0.3994, 0.6971], ["Ga", 0.6985, 0.5145, 0.7739], ["O", 0.7141, 0.8239, 0.8152], ["O", 0.1832, 0.8462, 0.9656], ["O", 0.3373, 0.162, 0.596], ["O", 0.654, 0.3285, 0.7632], ["Sr", 0.6553, 0.6201, 0.932], ["O", 0.6705, 0.3404, 0.5964], ["O", 0.1459, 0.1616, 0.7246], ["O", 0.6763, 0.6064, 0.8623], ["Sr", 0.0531, 0.1668, 0.8657], ["Sr", 0.5581, 0.8881, 0.6372], ["O", 0.7067, 0.069, 0.7402], ["O", 0.5705, 0.7143, 0.6933], ["Ga", 0.3174, 0.8268, 0.766], ["O", 0.7993, 0.6626, 0.6894], ["O", 0.6618, 0.3286, 0.9657], ["O", 0.3152, 0.9404, 0.6433], ["O", 0.8782, 0.9153, 0.7167], ["Sr", 0.0028, 0.1609, 0.6326], ["Sr", 0.4481, 0.8304, 0.9351], ["O", 0.3178, 0.1669, 0.9674], ["Ga", 0.8984, 0.631, 0.6628], ["Sr", 0.2493, 0.5164, 0.7247], ["Sr", 0.8218, 0.3131, 0.9332], ["Ga", 0.6357, 0.1423, 0.7663], ["O", 0.1694, 0.9078, 0.6922], ["O", 0.6784, 0.8305, 0.5968], ["O", 0.6662, 0.4147, 0.9112], ["O", 0.1721, 0.1299, 0.6616], ["O", 0.336, 0.6622, 0.5955], ["Ga", 0.1582, 0.9507, 0.6571], ["Sr", 0.4067, 0.6501, 0.8701], ["O", 0.8905, 0.4532, 0.8708], ["Sr", 0.1566, 0.6561, 0.6309], ["O", 0.3545, 0.0657, 0.8627], ["O", 0.8373, 0.6724, 0.9655], ["O", 0.0316, 0.3208, 0.7055], ["Ga", 0.8329, 0.0125, 0.9503], ["O", 0.7949, 0.4762, 0.6394], ["O", 0.8328, 0.6941, 0.7614], ["O", 0.9618, 0.3534, 0.6446], ["O", 0.4117, 0.7151, 0.7679], ["O", 0.5046, 0.0177, 0.9653], ["O", 0.1871, 0.8117, 0.7922], ["O", 0.9694, 0.9177, 0.8556], ["O", 0.9953, 0.0123, 0.9657], ["Ga", 0.2658, 0.2033, 0.6945], ["O", 0.4395, 0.5515, 0.8225], ["O", 0.8046, 0.6526, 0.5966], ["O", 0.8169, 0.0601, 0.6834], ["O", 0.1843, 0.348, 0.5975], ["O", 0.586, 0.058, 0.9013], ["Ga", 0.3252, 0.4957, 0.95], ["O", 0.9952, 0.7959, 0.6409], ["Sr", 0.3553, 0.2271, 0.7559], ["Ga", 0.3369, 0.0025, 0.6084], ["Ga", 0.8448, 0.8236, 0.6154], ["Sr", 0.0002, 0.7521, 0.724], ["O", 0.6778, 0.1089, 0.8028], ["Ga", 0.4685, 0.5549, 0.6705], ["Sr", 0.8534, 0.3394, 0.8286], ["O", 0.3856, 0.5598, 0.916], ["O", 0.1887, 0.1331, 0.9128], ["Sr", 0.6655, 0.7971, 0.7467], ["O", 0.4807, 0.492, 0.9667], ["O", 0.3575, 0.5892, 0.6456], ["O", 0.7783, 0.8628, 0.6469], ["Ga", 0.8088, 0.7939, 0.8749], ["Ga", 0.8483, 0.3592, 0.6159], ["O", 0.4034, 0.1599, 0.7095], ["Ga", 0.637, 0.6248, 0.8256], ["Ga", 0.3478, 0.5091, 0.6117], ["O", 0.1793, 0.8347, 0.5945], ["O", 0.7391, 0.5435, 0.8112], ["O", 0.3716, 0.4087, 0.6969], ["O", 0.8841, 0.7131, 0.8997]]}, "definitions": "The barrier for holes is the channel's valence edge less the insulator's, and that for electrons is the insulator's conduction edge less the channel's. By our own rule, the glass's valence edge passes over one filled level for every 20 anions, which in oxides usually puts it 0.2 to 0.7 eV under the highest, and with nitrogen can put it further. Its conduction edge passes over up to as many empty levels that are spread over fewer than ten atoms.", "run_times": ["r²SCAN and HSE06 on the channel's crystal (8 atoms): 8 s on 16 vCPUs (Intel Xeon).", "melt, quench and vibrations of the glass with PET-MAD, 6 runs (115 atoms): 1,985 to 2,246 s each on 4 vCPUs (AMD EPYC).", "r²SCAN relaxation of the glass in the DFT code, 6 runs (115 atoms): 296 to 980 s each on 16 vCPUs (AMD EPYC, Intel Xeon).", "levels of the glass in the DFT code, once with HSE06 and twice with dielectric-dependent PBE0, 6 runs (115 atoms): 406 to 691 s each on 16 vCPUs (AMD EPYC, Intel Xeon).", "melt and quench of the insulator on the channel with PET-MAD, 10 runs (288 atoms): 1,038 to 6,557 s each on 16 vCPUs (AMD EPYC).", "r²SCAN relaxation of the stack in the DFT code, 10 runs (384 atoms): 240 to 430 s each on 16 vCPUs (AMD EPYC)."]}